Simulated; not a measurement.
{"formula": "Y4TlIn3", "space_group": "P4/mmm", "property": "orbital make-up of the electronic states", "method": {"name": "r²SCAN, with Löwdin's projections of the states", "program": "our DFT code", "known_error": "In our tests on 61 crystals, our DFT code and VASP agreed within 0.05 eV on a centre and 1 point on a share nine times in ten, but another choice of orbitals often changes a share by 10 to 60% of itself, and typically moves a centre by 0.1 eV, or by 0.3 for an early metal's d and 0.7 for a metal's p."}, "notes": ["Our DFT code projects the states on free atoms' orbitals, made orthogonal by Löwdin's method, and our own script averages over energy, so counts and shares are approximate.", "A shell's centre is the mean energy of the middle 80% of its filled states, over all its element's atoms, and its marks are the means around their 10% and 90% points. Its count includes its share of the bonds, so a formally empty shell has one too.", "Energies are from the Fermi level, and states are counted down to −17 eV. A shell may have gaps between its marks, so its centre is a mean and needn't be a level. Weight in a distant band can pull a mark far out, and the centre too.", "Densities of states are of both spins, and are converged to about 5%, except beside narrow peaks and in dips. Those at the Fermi level are averaged over about 0.1 eV, so beside a steep edge they take in its tail.", "The rest of the states lies in shells that aren't named, such as most elements' outer s, or in no orbital, as between the atoms. Most metals' empty p shells aren't projected on, so their neighbours' counts and shares take in part of that weight.", "The d shell of Y is wide enough to take in part of the neighbours' states, so its weight in the filled states and at the Fermi level can be too high.", "These states are calculated without spin–orbit coupling, which would split In 5p and Tl 6p."], "structure": {"cell": {"a": 3.736, "c": 15.271}, "sites": [["Y", "2g", 0, 0, 0.1265], ["Y", "2g", 0, 0, 0.3759], ["Tl", "1c", 0.5, 0.5, 0], ["In", "1d", 0.5, 0.5, 0.5], ["In", "2h", 0.5, 0.5, 0.251]], "relaxed_in": "r²SCAN", "starting_structure": "a calculated one from the Alexandria database"}, "values": {"filled_shells": {"Y 4d": {"electrons_per_atom": 2.1, "centre_eV": -2.03, "lower_mark_eV": -6.0, "upper_mark_eV": -0.3}, "Tl 6s": {"electrons_per_atom": 1.3, "centre_eV": -7.13, "lower_mark_eV": -8.4, "upper_mark_eV": -4.1}, "Tl 6p": {"electrons_per_atom": 2.2, "centre_eV": -2.17, "lower_mark_eV": -5.6, "upper_mark_eV": -0.7}, "In 5s": {"electrons_per_atom": 1.2, "centre_eV": -5.94, "lower_mark_eV": -7.4, "upper_mark_eV": -3.3}, "In 5p": {"electrons_per_atom": 2.2, "centre_eV": -2.26, "lower_mark_eV": -5.3, "upper_mark_eV": -0.8}}, "states_at_the_fermi_level_per_eV_per_atom": 0.54, "mean_states_per_eV_per_atom_in_ranges_from_the_fermi_level": {"−1.5 to 0 eV": 0.56, "−0.3 to 0 eV": 0.53, "0 to 0.3 eV": 0.46, "0 to 1.5 eV": 1.04}, "shares_at_the_fermi_level_percent": {"Y 4d": 68, "In 5p": 14, "Tl 6p": 6, "In 5s": 4, "Tl 6s": 2, "the rest": 7}, "states_at_the_fermi_level_per_eV_per_atom_of_its_element": {"Y 4d": 0.74, "Tl 6s": 0.073, "Tl 6p": 0.27, "In 5s": 0.056, "In 5p": 0.2}}, "ground_state": {"method": "r²SCAN", "program": "our DFT code", "energy_above_hull_meV_per_atom": 25, "magnetic_order": "none"}, "notes_on_the_results": {"notes": ["Within 1.5 eV of the Fermi level the density of states, per eV and atom and averaged over about 0.1 eV, is highest (1.69) at +0.80 eV. Within 1.5 eV of the Fermi level it is lowest (0.44) at +0.20 eV."]}, "run_times": {"this_property": ["Our DFT code, r²SCAN single point with density of states (8 atoms, 300 k-points, 1,620-point k-mesh for the density of states): 25 s on 16 vCPUs (Intel Xeon)."]}}